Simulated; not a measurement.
{"formula": "FeTi(PO4)2", "space_group": "P1", "property": "relaxed structure and formation energy", "method": {"name": "r²SCAN+U (U = 2.5 eV on Fe and 1.4 eV on Ti)", "program": "dft", "known_error": "On oxides and halides with a U in our tests, it missed measured formation enthalpies by 0.03 eV per atom and volumes by 1% on average. Its competing phases and elements may have used any of our builds. Put on one zero, their energies agreed within 0.13 meV per atom in nine of ten, but about one magnetic run in fifty ended in another state."}, "notes": ["A learned potential took the relaxation's first steps, and DFT finished it. No distortion of lower symmetry was looked for, except any that an order of spins or orbitals brings, so the crystal may be unstable against one.", "The hull is built from a list of measured and predicted phases of these elements, in the same method. Most of those were relaxed by a learned potential and then loosely by DFT, which in a few left the potential's cell as it was.", "The energies of the metals with a U, and of O₂, F₂ and Cl₂, each have a shift that is fitted to measured formation enthalpies.", "A label such as Fe1 counts that element's sites, in the structure's order.", "The formation energy is relative to Fe's fitted energy, Ti's fitted energy, black P (measured enthalpies usually start from red P or else from white P, which lies higher) and O₂'s fitted energy.", "Our list of phases has no other structure of this formula, so none was compared.", "The relaxed crystal is itself among the listed phases, one from the Materials Project.", "Its gap is called direct or indirect in the zone of the magnetic cell, which is twice as large as the crystal's primitive cell and folds its bands.", "In our tests on oxides, the gap in r²SCAN with a U missed measured ones by 0.5 eV on average, and was about as often too wide as too narrow.", "r²SCAN+U can choose the wrong magnetic order, or give one to a crystal that really has none.", "With a U, an order of the d orbitals can distort a crystal far more than it really does."], "caution": "Some of these results are doubtful; see the notes after them.", "values": {"formation_energy_eV_per_atom": -2.577, "energy_above_hull_meV_per_atom": 19, "band_gap_eV": 0.51, "gap_is_direct": false, "least_direct_gap_eV": 0.52, "density_g_per_cm3": 3.32, "volume_Å3_per_atom": 12.25, "magnetic_order": "antiferromagnetic", "kind_of_order_is_decided_in_this_method": true, "net_moment_μB_per_formula_unit": 0.0, "dimensions_of_bonding": 3, "is_polar": true, "nearest_neighbours_Å": {"P–O": 1.48, "Ti–O": 1.86, "Fe–O": 1.99}, "neighbours": {"Fe1 and Fe3": "6 O at 2.08 to 2.24 Å", "Fe2": "6 O at 1.99 to 2.21 Å [FeO₆ octahedron, uneven bonds, angles 79 to 103°]", "Ti1 and Ti3": "6 O at 1.87 to 2.11 Å [TiO₆ octahedron, uneven bonds, angles 76 to 98°]", "Ti2": "6 O at 1.86 to 2.03 Å [TiO₆ octahedron, angles 80 to 97°]", "P1, P2, P3, P4, P5 and P6": "4 O at 1.48 to 1.56 Å", "O1, O6 and O21": "1 P at 1.51 to 1.52 Å and 2 Fe at 2.08 to 2.21 Å", "O2, O5, O9, O10, O13, O14, O17, O18 and O22": "1 P at 1.55 to 1.56 Å, 1 Ti at 1.99 to 2.11 Å and 1 Fe at 2.14 to 2.24 Å", "O3, O7, O11, O12, O15, O16, O19, O20 and O24": "1 P at 1.53 to 1.55 Å and 1 Ti at 1.86 to 1.90 Å (P–O–Ti 154 to 158°)", "O4, O8 and O23": "1 P at 1.48 to 1.49 Å and 1 Fe at 1.99 to 2.01 Å (P–O–Fe 145 to 147°)"}, "shortest_distances_of_other_pairs_Å": {"Fe–Fe": 2.86, "Fe–Ti": 2.97}, "lowest_mixture_of_other_formulas": [{"formula": "FeTi4(PO4)6", "space_group": "R-3", "share_of_atoms": 0.729, "formation_energy_eV_per_atom": -2.76, "structure_is_from": "the Materials Project"}, {"formula": "Fe3(PO4)2", "space_group": "P2_1/c", "share_of_atoms": 0.271, "formation_energy_eV_per_atom": -2.156, "structure_is_from": "the Materials Project"}], "energy_above_that_mixture_meV_per_atom": 19}, "structure": {"cell": {"a": 8.417, "b": 8.503, "c": 8.504, "alpha": 60.89, "beta": 61.22, "gamma": 61.18}, "sites": [["Fe", "1a", 0, 0, 0], ["Fe", "1a", 0.1384, 0.1376, 0.141], ["Fe", "1a", 0.4967, 0.4968, 0.497], ["Ti", "1a", 0.3497, 0.3487, 0.3492], ["Ti", "1a", 0.6394, 0.6409, 0.6428], ["Ti", "1a", 0.8539, 0.8535, 0.8535], ["P", "1a", 0.0409, 0.7401, 0.459], ["P", "1a", 0.2412, 0.5411, 0.9489], ["P", "1a", 0.455, 0.04, 0.7404], ["P", "1a", 0.5419, 0.9485, 0.2426], ["P", "1a", 0.7401, 0.456, 0.0422], ["P", "1a", 0.9451, 0.2434, 0.5411], ["O", "1a", 0.0373, 0.8978, 0.2709], ["O", "1a", 0.0811, 0.7373, 0.941], ["O", "1a", 0.1118, 0.309, 0.4912], ["O", "1a", 0.1818, 0.3898, 0.9739], ["O", "1a", 0.239, 0.5818, 0.4427], ["O", "1a", 0.2631, 0.0394, 0.8955], ["O", "1a", 0.3059, 0.4916, 0.1149], ["O", "1a", 0.3911, 0.9713, 0.1819], ["O", "1a", 0.4021, 0.5736, 0.7535], ["O", "1a", 0.4405, 0.2347, 0.5798], ["O", "1a", 0.4893, 0.1152, 0.3063], ["O", "1a", 0.5188, 0.8849, 0.6592], ["O", "1a", 0.5711, 0.7548, 0.4057], ["O", "1a", 0.5798, 0.4393, 0.2375], ["O", "1a", 0.6157, 0.9985, 0.8077], ["O", "1a", 0.658, 0.5162, 0.8872], ["O", "1a", 0.7393, 0.9426, 0.0831], ["O", "1a", 0.7481, 0.4047, 0.5715], ["O", "1a", 0.8031, 0.6196, 0.999], ["O", "1a", 0.8872, 0.6544, 0.5219], ["O", "1a", 0.8969, 0.2665, 0.0446], ["O", "1a", 0.9399, 0.0824, 0.7365], ["O", "1a", 0.9692, 0.185, 0.3904], ["O", "1a", 0.9976, 0.8044, 0.6209]], "relaxed_in": "r²SCAN+U (U = 2.5 eV on Fe and 1.4 eV on Ti)", "before_relaxation": {"source": "a calculated one from the Materials Project", "space_group": "R3", "cell": {"a": 8.706, "c": 20.647}, "sites": [["Fe", "3a", 0, 0, 0], ["Fe", "3a", 0, 0, 0.1388], ["Fe", "3a", 0, 0, 0.4978], ["Ti", "3a", 0, 0, 0.3526], ["Ti", "3a", 0, 0, 0.6399], ["Ti", "3a", 0, 0, 0.8553], ["P", "9b", 0.0411, 0.3729, 0.9117], ["P", "9b", 0.0423, 0.6689, 0.4135], ["O", "9b", 0.0035, 0.1896, 0.3065], ["O", "9b", 0.0039, 0.8126, 0.8082], ["O", "9b", 0.018, 0.1838, 0.922], ["O", "9b", 0.0234, 0.8374, 0.4214], ["O", "9b", 0.1337, 0.4632, 0.8503], ["O", "9b", 0.1569, 0.6863, 0.3535], ["O", "9b", 0.162, 0.6884, 0.7366], ["O", "9b", 0.1636, 0.4851, 0.2416]]}}, "notes_on_the_results": {"notes": ["The crystal's structure is within 0.1 Å of space group R3.", "The crystal's relaxation began in space group R3 with 36 atoms in the primitive cell, and didn't keep that symmetry.", "Through its 6 O, Fe1 shares faces with 1 Fe and 1 Ti, and corners with 6 P. Through its 6 O, Fe2 shares a face with 1 Fe, and corners with 6 P. Through its 6 O, Fe3 shares faces with 2 Ti, and corners with 6 P. Through its 6 O, each Ti shares a face with 1 Fe, and corners with 6 P. Through its 4 O, each P shares corners with 3 Fe and 3 Ti.", "Occupations of the d shells' natural orbitals, out of 1 for each spin, with U = 2.5 eV on Fe and 1.4 eV on Ti: Fe1, majority 1.00 × 2, 0.99 × 3 and minority 0.98, 0.09, 0.06, 0.03 × 2; Fe2, majority 1.00 × 3, 0.99 × 2 and minority 0.93, 0.10, 0.09, 0.03 × 2; Fe3, majority 1.00 × 2, 0.99 × 3 and minority 0.98, 0.09, 0.07, 0.02 × 2; Ti1, majority 0.27, 0.26, 0.19, 0.17 × 2 and minority 0.27, 0.26, 0.17 × 2, 0.14. Other sites are left out.", "The electrons with a U may settle in several states, and this is the lowest that a search found in this cell. The orbitals with a U have less symmetry than the starting structure, and the atoms were free to follow."]}, "run_times": {"relaxation_and_ground_state": ["The learned potential PET-OMat, first guess at the structure, which DFT may not use (36 atoms): 20 s on 4 vCPUs (AMD EPYC).", "r²SCAN+U single point (36 atoms, 3×3×3 k-mesh, spin-polarised): 37 s on 16 vCPUs (AMD EPYC).", "r²SCAN+U search for the lowest filling of the orbitals, 2 runs (36 atoms, spin-polarised, light settings): 11 min (9 k-points) and 19 min (8 k-points) on 4 vCPUs (AMD EPYC).", "r²SCAN+U search for the lowest filling of the orbitals (72 atoms, 4 k-points, spin-polarised, light settings): 5.5 min on 16 vCPUs (AMD EPYC).", "r²SCAN+U single point, 44 runs: from 21 s (36 atoms, 48 k-points, light settings) to 5.3 min (36 atoms, 192 k-points, spin-polarised) on 16 vCPUs, summing to 86 min.", "r²SCAN+U relaxation, 8 runs (spin-polarised): from 3.8 min (36 atoms, 48 k-points, 5 steps) to 9.8 min (72 atoms, 72 k-points, 2 steps) on 16 vCPUs (AMD EPYC), summing to 49 min.", "r²SCAN+U single point with band energies, 2 runs (72 atoms, 72 k-points, spin-polarised): 6.4 min (bands at 37 k-points) and 7.8 min (bands at 107 k-points) on 16 vCPUs (AMD EPYC).", "Together these used 43 vCPU-hours."]}}